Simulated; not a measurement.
{"formula": "Na2S", "space_group": "Fm-3m", "property": "point defect", "of": {"defect": "interstitial Na"}, "method": {"name": "DD-RSH-CAM supercell at one k-point, with the atoms held where r²SCAN left them after a search in PBEsol, and corrected for its size", "program": "VASP 6.6.1, with our DFT code for the band gap and the permittivities, and pydefect 0.10.1 for the correction"}, "notes": ["Charges from +1 to −1 were calculated, in a supercell of 48 atoms whose images lie 11.3 Å apart. There, at one mean-value k-point, away from Γ, VASP relaxed four defect structures with PBEsol, and then, with r²SCAN, the best at each charge that the defect held. A relaxation stops, often at its first step in the second functional, once it is predicted to gain under 4 meV more in the first or 8 meV in the second, and that gain is counted. One that runs out of steps may have up to 50 meV left. The size correction (after Kumagai and Oba) uses a static permittivity of 6.2.", "Only the nearest neighbours are listed, so longer bonds may be left out.", "A shallow level's depth isn't the hybrid's own, since the model takes its mass and permittivity from the study in r²SCAN.", "The remaining notes are on the crystal's structure and ground state.", "The gap in r²SCAN is typically 20 to 30% too narrow, by our tests."], "caution": "Some of these results are doubtful; see the notes after them.", "values": {"host_band_gap_eV": 4.94, "stable_charges": [1, 0], "transition_levels": [{"charges": "+1/0", "above_valence_band_eV": 4.83, "below_conduction_band_eV": 0.11, "kind": "shallow donor"}]}, "structure": {"cell": {"a": 6.509}, "sites": [["Na", "8c", 0.25, 0.25, 0.25], ["S", "4a", 0, 0, 0]], "relaxed_in": "r²SCAN", "starting_structure": "a measured one from the Crystallography Open Database"}, "ground_state": {"method": "r²SCAN", "program": "our DFT code", "energy_above_hull_meV_per_atom": 0, "magnetic_order": "none"}, "notes_on_the_results": {"notes": ["VASP then ran DD-RSH-CAM on two of the defect's structures and on the perfect cell, with the atoms held. Those are the states that were stable in r²SCAN or might become so, and the hybrid hasn't tested any other charge. The valence-band top is the perfect cell's highest level, moved by r²SCAN's step from its k-point to the true top, and the gap of 4.9 eV is DD-RSH-CAM's by our DFT code. DD-RSH-CAM's share of exact exchange falls from 100% at short range to 31% at long range, which is the inverse of the crystal's electronic permittivity, and is half way between at 0.4 Å.", "As the Fermi level rises through the gap, the defect's charge goes from +1 to 0. (+1/0) is shallow: no deeper state of its electron was found, and a hydrogen-like model with a calculated band mass of 0.32 free-electron masses binds it by roughly 0.11 eV. No negative state was found to be stable in the gap.", "Counting from the valence-band top, the study from r²SCAN's energies, in HSE06's gap of 3.5 eV, has (+1/0) shallow, about 0.11 eV from the conduction-band bottom by a hydrogen-like model.", "At a charge of +1, it has 8 Na at 2.97 Å and 6 S at 3.13 Å.", "In DD-RSH-CAM some of the charge is in a band at a charge of 0, so that state is left out.", "These further numbers aren't settled. A state at a charge of 0 isn't counted, since some of the charge is in a band. If it is counted, then by DD-RSH-CAM's own states, at +1 and 0, (+1/0) lies 0.28 eV below the conduction-band bottom. The energy of so spread an electron depends on the cell. At its one k-point, the perfect crystal's lowest empty level lies 0.56 eV above the conduction-band bottom, and the electron gains up to 0.54 eV by exchange with itself.", "The remaining notes are on the crystal's structure and ground state.", "Learned potentials relaxed some other structures of this formula and put them higher, and DFT didn't calculate them, so one may still be lower."], "on_the_method": {"known_error": "This sort of defect wasn't checked systematically, but donors' levels deeper than 0.1 eV were 0.4 eV from measured ones on average, and anion vacancies' 0.2 eV."}}, "run_times": {"this_property": ["Our DFT code, r²SCAN DFPT permittivity and Born charges with their ground state (3 atoms, 5×5×5 k-mesh, further k-points of its own for the field's response): 9 s on 4 vCPUs (AMD EPYC).", "Our DFT code, RPA@r²SCAN dielectric matrix at one q-point with its ground state (3 atoms, 2×2×2 k-mesh, 619 empty bands, 150 eV screening cutoff): 5 s on 4 vCPUs (AMD EPYC).", "Our DFT code, DD-RSH-CAM single point (3 atoms, 4×4×4 k-mesh): 5 s on 16 vCPUs (AMD EPYC).", "Our DFT code, DD-RSH-CAM's screened stand-in single point with band energies (3 atoms, 4×4×4 k-mesh, bands at 1 k-point): 6 s on 16 vCPUs (AMD EPYC).", "Our DFT code, r²SCAN single point (3 atoms, 5×5×5 k-mesh): 5 s on 4 vCPUs (AMD EPYC).", "Our DFT code, HSE06 single point with band energies (3 atoms, 4×4×4 k-mesh, bands at 1 k-point): 8 s on 16 vCPUs (AMD EPYC).", "Our DFT code, r²SCAN single point with band energies (3 atoms, 7×7×7 k-mesh, bands at 4 k-points): 5 s on 4 vCPUs (AMD EPYC).", "Our DFT code, r²SCAN DFPT Γ-point phonons, permittivity and Born charges with their ground state (3 atoms, 5×5×5 k-mesh, further k-points of its own for the field's response): 16 s on 4 vCPUs (Intel Xeon).", "pydefect, finite-size charge corrections, 5 runs: 3 s each on 4 vCPUs, summing to 15 s.", "Its runs, timed or not, include those on the perfect crystal, and the semilocal search for the defect's structures."]}}